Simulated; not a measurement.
{"formula": "Nb5Ge3", "space_group": "I4/mcm", "property": "barrier to an atom's migration", "of": {"atom": "Nb", "mechanism": "vacancy", "path": "the easiest"}, "method": {"name": "r²SCAN in a supercell, on paths from nudged elastic bands in the learned potential PET-MAD", "program": "The DFT code, with UPET 0.3.1 and ASE 3.30 for the paths", "known_error": "For vacancies in eight pure metals in our tests, plain r²SCAN missed measured barriers by 0.12 eV on average."}, "notes": ["The barrier is the least energy, above the lowest form of one isolated vacancy, at which the hops that were found join into an endless path. The energy to make the vacancy, its binding to other defects, and zero-point motion are left out.", "The supercell has 48 atoms and repeats every 10.2 Å, with the crystal's lattice held. The vacancy is neutral, since the crystal is a metal.", "The potential's own figures and the size corrections come from structures that the learned potential PET-MAD relaxed and DFT didn't. The potential was trained on r²SCAN.", "Only hops between Nb's own sites were tried, though in an alloy a path through another element's may be lower.", "Each energy has its own size correction, for the strain between the defect and its periodic copies, which the potential finds in a cell of 288 atoms.", "An element's sites are numbered in the order in which the structure lists them.", "The search follows a limited number of forms and hops, and can miss a lower path.", "Fixed settings of the search for hops, unless a run says otherwise: BFGS relaxes the defect's forms to 0.015 eV/Å or for 150 steps, whichever comes first. Each hop is first relaxed halfway along, in up to 5 of the roomiest ways past the atoms in between. Only hops that may bear on a barrier, and a few more, get a band, by one of those ways. Another way gets one only if its middle lies below that band's top, so a lower way can be missed. A band starts with 5 to 9 images between its ends, and has springs of 1 eV/Å² and the improved tangent. FIRE moves it to 0.3 eV/Å or for 25 steps, and then, with its top image climbing and looser limits for the others, to 0.04 eV/Å or for 80 steps. A band that passes a resting place is split there. A top image that hasn't settled is then moved on its own, by BFGS. A hop is given up if its ends relax to other places, if over 0.12 eV/Å is left on its top image, or if an atom jumps over 2.2 Å between images. In a larger cell BFGS relaxes each form and saddle to 0.01 eV/Å or for 110 steps, with a saddle kept from moving along its unstable mode, or along its band if none is found. It counts as lost there if its fastest atom's distance to one of its 4 nearest neighbours changes by over 0.3 Å. Any band still running 120 minutes into the search is stopped, and so is any relaxation at 180 minutes.", "Fixed settings of the denser bands in PET-MAD: up to 12 hops that still have no saddle, and may decide the easiest path or the barrier that was asked for, get such bands from two starts, and keep the lower. Those have 7 to 35 images between their ends, whatever number the run has set, and springs of 5 eV/Å². FIRE moves them whole for up to 250 steps, and only then do their top images climb, by BFGS. They are given up 220 minutes into the search, and in this potential the search's other two limits on time are 180 minutes longer than usual.", "Fixed settings of DFT's correction of a hop: it takes up to 10 quasi-Newton steps, which start from the potential's force constants and move no atom over 0.2 Å. They end once the next is predicted to change the energy by under 0.02 eV, or 0.06 after the last that is allowed, and that change is added. A saddle whose first forces reach 0.15 eV/Å (rms) is also tested by a step off it, if any step is left."], "caution": "The crystal's structure or ground state is in some doubt; see the notes after the results.", "values": {"barrier_eV": 1.14, "path_crosses_the_crystal": "along c", "hops_calculated_in_DFT": [{"between": "Nb1 and Nb1", "length_Å": 2.57, "direction": "along c", "saddle_above_the_lowest_form_eV": 1.14}], "neighbours_of_the_moving_atom": {"at_the_limiting_saddle": "2 Ge at 2.54 Å and 4 Nb at 2.99 Å", "nearest_other_atom_there": "Ge at 3.35 Å", "nearest_Ge_there_had_they_not_moved": "2.38 Å", "nearest_Ge_when_it_is_on_its_lattice_site": "4 at 2.71 Å"}, "size_correction_in_the_barrier_eV": -0.09, "by_the_learned_potential_alone": {"barrier_eV": 1.26, "energies_along_the_limiting_hop_without_size_correction_eV": [0.0, 0.34, 1.04, 1.35, 1.08, 0.37, 0.0], "limiting_hop_bows_by_Å": 0.0}}, "structure": {"cell": {"a": 10.188, "c": 5.138}, "sites": [["Nb", "4b", 0, 0.5, 0.25], ["Nb", "16k", 0.0758, 0.2222, 0], ["Ge", "4a", 0, 0, 0.25], ["Ge", "8h", 0.1654, 0.6654, 0]], "relaxed_in": "r²SCAN", "starting_structure": "a calculated one from the Materials Project"}, "ground_state": {"method": "r²SCAN", "program": "dft", "energy_above_hull_meV_per_atom": 13, "magnetic_order": "none"}, "notes_on_the_results": {"notes": ["As the potential relaxes it, without DFT, the vacancy is lowest at Nb1. It is 0.17 eV higher at Nb2.", "On the potential's vacancy and saddle, r²SCAN found forces of 0.13 eV/Å (rms). Relaxing them in r²SCAN moved atoms by up to 0.03 Å. That took 1 step for the vacancy and 1 step for the saddle.", "Of 8 candidate hops, the potential has a finished band for 5. The search dropped 2 of the 8 beforehand, for lying over about 5 eV halfway or for sliding to another resting place. With no correction for the cell's size, it has the limiting hop's top at 1.35 eV. The lowest hops that this calculation left to the potential are one from Nb2 to Nb2, of 2.91 Å along ⟨110⟩, with its top at 1.86 eV; one from Nb2 to Nb2, of 3.00 Å in the ac plane, at 2.49 eV; one from Nb1 to Nb2, of 3.20 Å, at 3.14 eV. Those with no finished band include one from Nb2 to Nb2, of 3.38 Å along ⟨210⟩, whose roughly relaxed middle lies at 5.00 eV.", "No barrier is given for all three directions, since the lowest path that was found between Nb's own sites needs a hop of 3.32 Å, while Ge's lie 2.70 Å from them, so that a cycle of jumps through those, which isn't tried, may be lower.", "In the supercell the potential has 1.35 eV for the saddle that limits its own easiest path, and on the same structures, with no atom moved, a second potential, PET-OMat, has 1.50 eV.", "The remaining notes are on the crystal's structure and ground state.", "The crystal lies 13 meV per atom above another structure of this formula, one from Alexandria in space group I4/mcm too but with its atoms arranged differently."]}, "run_times": {"this_property": ["The learned potential PET-MAD, relaxations and nudged elastic bands for a vacancy's hops, then single points of the smaller cell in PET-OMat (47 atoms, at least 5 paths, minima and saddles relaxed again with 287 atoms): 3.5 min on 16 vCPUs (AMD EPYC).", "The learned potential PET-MAD, finite-difference Hessian to precondition DFT's steps, 2 runs (47 atoms): 40 s each on 4 vCPUs (AMD EPYC).", "r²SCAN single point, 4 runs (47 atoms, 75 k-points): 26 to 32 s each on 16 vCPUs (AMD EPYC), summing to 2.0 min.", "Together these used 93 vCPU-minutes."]}}